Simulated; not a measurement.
{"formula": "Ba2RhAgGa", "space_group": "P4/nmm", "property": "optical response and colour of a metal", "method": {"name": "r²SCAN", "program": "dft", "known_error": "In our tests on 21 metals, its reflectance near 633 nm missed the measured one by 4 percentage points in the median, but by 19 to 28 in copper, TiN and AuAl₂, and in an earlier test by 38 in VN."}, "notes": ["The spectrum is that of independent particles, without local fields or spin–orbit coupling. The free electrons' damping isn't calculated, but taken as 0.1 eV. The transitions between bands are smeared by 0.1 eV, and their lifetimes, which would smooth peaks and dips, are left out.", "A reflectance is a flat surface's at normal incidence, and the colour is that of its mirror reflection in daylight. They and ε are means over polarisations. The film is free-standing and has that mean ε, and the sunlight is AM1.5G. The sphere is far smaller than the wavelength, and a value for a range is a mean over photon energy.", "r²SCAN puts the filled d bands of Ag too high, so any transitions from them begin too low, in a true metal by some tenths of an eV.", "The lowest plasmon is taken as the first energy at which ε₁ rises through zero with an ε₂ under 2, or under 5 if that zero is sharp. The strongest peak of energy loss can lie far higher. Over 8 eV ε₁ often grazes zero, so the plasmon can be many eV wide, and another zero could have counted. Its energy hasn't been tested against measurement."], "structure": {"origin_choice": 2, "cell": {"a": 4.574, "c": 15.492}, "sites": [["Ba", "2c", 0.25, 0.25, 0.1584], ["Ba", "2c", 0.25, 0.25, 0.6083], ["Rh", "2a", 0.75, 0.25, 0], ["Ag", "2c", 0.25, 0.25, 0.3871], ["Ga", "2c", 0.25, 0.25, 0.9306]], "relaxed_in": "r²SCAN", "starting_structure": "a calculated one from the Alexandria database"}, "values": {"unscreened_plasma_energy_of_free_electrons_eV": 2.33, "least_unscreened_plasma_energy_over_polarisations_eV": 1.73, "polarisation_of_plasmon_and_onset": "across c", "lowest_plasmon_eV": 8.81, "interband_onset_eV": null, "reflectance_percent": {"450 nm": 34, "550 nm": 44, "633 nm": 46, "650 nm": 48}, "permittivity_at_633_nm": {"ε1": -2.8, "ε2": 9.1}, "interband_ε2": {"0.5 eV": 43, "0.75 eV": 35, "1 eV": 29, "1.25 eV": 23, "1.5 eV": 14, "2 eV": 8.8, "3 eV": 6.8, "5 eV": 2.7}, "plasmonic_quality_−ε1/ε2_at_633_nm": 0.3, "colour_CIELAB": {"L*": 72, "a*": -3, "b*": 9, "C*": 9}, "sunlight_absorbed_by_an_opaque_piece_percent": 48, "daylight_through_a_10_nm_film_percent": 46, "width_of_hyperbolic_range_eV": 0.0, "absorption_of_a_small_sphere_in_water_um2_per_um3": {"400 to 700 nm": 30, "700 to 1350 nm": 9.1}, "mean_interband_ε2_from_800_to_2500_nm": 28}, "ground_state": {"method": "r²SCAN", "program": "dft", "energy_above_hull_meV_per_atom": 76, "magnetic_order": "none"}, "notes_on_the_results": {"notes": ["The free electrons' plasma energy is 2.33 eV (2.6 across c and 1.7 along c). The plasmon is given for light polarised across c, where the crystal conducts best. That polarisation's ε₁ first rises through zero at 0.47 eV, but with an ε₂ of 39 that is too damped to count as a plasmon. The lowest zero that is sharp, or has little loss, is the plasmon at 8.81 eV. By axis, the lowest plasmons are: none under 8 eV (a zero at 0.47 eV is too damped) across c and 5.30 eV (a zero at 0.15 eV is too damped) along c.", "Up to 8 eV, the mean ε₂ of the transitions between bands has a local peak of 3.8 at 6.4 eV. For light polarised across c, the ε₂ of the transitions between bands is already over 1 at 0.3 eV, the lowest energy that is looked at, so no onset is given. A clear window, in which it stays under 1 just above the plasmon, is looked for only where the plasmon lies under 5 eV.", "At 633 nm, by axis, ε is −3.7 + 12i across c and −0.87 + 4.0i along c. Depending on the polarisation, it reflects 52% across c and 34% along c, a contrast of 19 points by the unrounded values.", "Between 0.5 and 5 eV, a small sphere of it in water absorbs with its most prominent peak at 4.24 eV, where its cross-section for each volume is 91 μm² per μm³ and ε is −1.9 + 3.2i for the polarisation that absorbs most. The sphere's plasmon needs ε₁ near −3.5 and a small ε₂.", "From 2.03 eV to 4.75 eV, ε₁ is negative for one polarisation and positive for another, and that is the widest of several such stretches. But to count as hyperbolic it has to be larger in size than ε₂ in both, and no such range is 0.05 eV wide. Within that stretch it comes nearest at 4.39 eV, where ε is −1.2 + 2.8i across c and 1.8 + 4.2i along c."]}, "run_times": {"this_property": ["r²SCAN single point with independent-particle optics (10 atoms, 196 k-points, 98-point k-mesh for the optics, 187 bands, k·p interpolation between the k-points): 1.9 min on 4 vCPUs (AMD EPYC)."]}}